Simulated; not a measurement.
{"formula": "Sr2HfS4", "space_group": "Pbam", "property": "relaxed structure and formation energy", "method": {"name": "r²SCAN+rVV10", "program": "dft", "known_error": "On compounds with a large volume per atom in our tests, it missed measured formation enthalpies by 0.06 eV per atom and volumes by 1.7% on average. Its competing phases and elements may have used any of our builds. Put on one zero, their energies agreed within 0.13 meV per atom in nine of ten, but about one magnetic run in fifty ended in another state."}, "notes": ["A learned potential took the relaxation's first steps, and DFT finished it. No distortion of lower symmetry was looked for, except any that an order of spins or orbitals brings, so the crystal may be unstable against one.", "The values with spin–orbit coupling rest on a further run, with no atom moved. All the others leave it out.", "The hull is built from a list of measured and predicted phases of these elements, in the same method. Most of those were relaxed by a learned potential and then loosely by DFT, which in a few left the potential's cell as it was.", "In our tests the cohesive energies of 22 transition metals missed by 0.4 eV per atom on average, and a compound carries its elements' errors in proportion.", "A label such as S1 counts that element's sites, in the structure's order.", "The gap in r²SCAN+rVV10 is typically 20 to 30% too narrow, by our tests."], "structure": {"cell": {"a": 7.314, "b": 11.854, "c": 3.977}, "sites": [["Sr", "4g", 0.089, 0.3194, 0], ["Hf", "2b", 0, 0, 0.5], ["S", "4g", 0.2208, 0.0505, 0], ["S", "4h", 0.1231, 0.8033, 0.5]], "relaxed_in": "r²SCAN+rVV10", "before_relaxation": {"source": "a calculated one from the Alexandria database", "space_group": "Pbam", "cell": {"a": 7.365, "b": 11.985, "c": 4.003}, "sites": [["Sr", "4g", 0.0906, 0.3186, 0], ["Hf", "2b", 0, 0, 0.5], ["S", "4g", 0.22, 0.0492, 0], ["S", "4h", 0.1215, 0.8039, 0.5]]}}, "values": {"formation_energy_eV_per_atom": -2.197, "energy_above_hull_meV_per_atom": 30, "cohesive_energy_eV_per_atom": 5.47, "band_gap_eV": 1.8, "gap_is_direct": true, "least_direct_gap_eV": 1.8, "density_g_per_cm3": 4.64, "volume_Å3_per_atom": 24.63, "magnetic_order": "none", "formation_energy_with_spin_orbit_eV_per_atom": -2.196, "band_gap_with_spin_orbit_eV": 1.79, "least_direct_gap_with_spin_orbit_eV": 1.79, "dimensions_of_bonding": 3, "is_polar": false, "nearest_neighbours_Å": {"Hf–S": 2.5, "Sr–S": 2.9}, "neighbours": {"Sr": "7 S at 2.90 to 3.33 Å", "Hf": "6 S (2 at 2.50 and 4 at 2.63 Å) [HfS₆ octahedron, angles 82 to 98°]", "S1": "2 Hf at 2.63 Å (98° apart) and 3 Sr (1 at 3.07, 1 at 3.10 and 1 at 3.33 Å)", "S2": "1 Hf at 2.50 Å and 4 Sr (2 at 2.90 and 2 at 2.91 Å)"}, "shortest_distances_of_other_pairs_Å": {"Sr–Sr": 3.98, "Hf–Hf": 3.98}, "lowest_mixture_of_other_formulas": [{"formula": "SrHfS3", "space_group": "Pnma", "share_of_atoms": 0.714, "formation_energy_eV_per_atom": -2.122, "structure_is_from": "OQMD"}, {"formula": "SrS", "space_group": "Fm-3m", "share_of_atoms": 0.286, "formation_energy_eV_per_atom": -2.489, "structure_is_from": "the Materials Project"}], "energy_above_that_mixture_meV_per_atom": 30}, "notes_on_the_results": {"notes": ["Through its 7 S, Sr shares faces with 2 Sr, edges with 3 Sr and 4 Hf, and corners with 6 Sr and 2 Hf. Through its 6 S, Hf shares edges with 8 Sr and 2 Hf, and corners with 4 Sr.", "The formation energy is relative to fcc Sr (ferromagnetic in r²SCAN+rVV10, unlike the real metal; the moments lower that metal by about 8 meV per Sr atom), hcp Hf and orthorhombic S₈.", "Learned potentials relaxed some other structures of this formula and put them higher, and DFT didn't calculate them. The nearest is in space group I4/mmm, and is estimated to lie about 75 meV per atom higher.", "The relaxed crystal is itself among the listed phases, one from Alexandria.", "No moments survive from a start with parallel spins.", "The band gap is direct, at Γ."]}, "run_times": {"relaxation_and_ground_state": ["The learned potential PET-MAD, first guess at the structure, which DFT may not use (14 atoms): 13 s on 4 vCPUs (AMD EPYC).", "r²SCAN+rVV10 single point, 3 runs (14 atoms): from 11 s (24 k-points) to 22 s (112 k-points) on 4 vCPUs (AMD EPYC), summing to 53 s.", "r²SCAN+rVV10 relaxation (14 atoms, 24 k-points, 5 steps): 22 s on 4 vCPUs (AMD EPYC).", "r²SCAN+rVV10 single point with band energies (14 atoms, 24 k-points, bands at 70 k-points): 14 s on 16 vCPUs (AMD EPYC).", "r²SCAN+rVV10 single point with band energies (14 atoms, 24 k-points, bands at 9 k-points): 12 s on 4 vCPUs (AMD EPYC).", "r²SCAN+rVV10+SOC single point with band energies (14 atoms, 24 k-points, bands at 11 k-points): 13 s on 16 vCPUs (AMD EPYC).", "Together these used 14 vCPU-minutes."]}}